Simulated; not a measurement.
{"formula": "ScMnP", "space_group": "P-62m", "property": "magnetic moments under pressure", "method": {"name": "r²SCAN, from cells of slightly less and more volume with the shape and atoms relaxed, at 0 K", "program": "dft", "known_error": "In our tests of r²SCAN on three strongly magnetic metals, the net moment's fall with pressure was within 12% of the measured one in two of them, but three times too small in YFe₂, and in 29 crystals whose d ln m/d ln V was 1 or more, another meta-GGA found no magnetic order in half, and typically differed by a factor of two in the rest."}, "notes": ["r²SCAN can give V, Cr or Mn moments that are too large, or that the real metal lacks, and may then make it far too soft. In one test, on ten metals in which a third or more of the atoms were of those elements and had at least 1 μB, three bulk moduli were 24 to 43% below the measured ones, and the rest within 18%.", "The remaining notes are on the crystal's structure and ground state.", "r²SCAN can give a metal moments that are too large, or that the real one lacks, and can choose the wrong order.", "r²SCAN's large moments on Mn made several metals' volumes over 5% too large in our tests."], "values": {"log_moment_slope_with_log_volume": 0.92, "hydrostatic_bulk_modulus_GPa": 115}, "structure": {"cell": {"a": 6.574, "c": 3.694}, "sites": [["Sc", "3f", 0.4067, 0, 0], ["Mn", "3g", 0.7558, 0, 0.5], ["P", "1a", 0, 0, 0], ["P", "2d", "1/3", "2/3", 0.5]], "relaxed_in": "r²SCAN", "starting_structure": "a calculated one from the Alexandria database"}, "ground_state": {"method": "r²SCAN", "program": "dft", "energy_above_hull_meV_per_atom": 24, "magnetic_order": "ferromagnetic"}, "notes_on_the_results": {"notes": ["With 2% less and more volume (steps of 0.02 in ln V), and the shape and atoms relaxed, in the same magnetic order, the pressure changes by +2.39 and −2.21 GPa, which is a bulk modulus of 115 GPa. Each 1% of volume changes a by 0.33% and c by 0.34%.", "The integral of the spin density's size, which is 1.36 μB per atom, changes by −1.85% when squeezed and by +1.82% when stretched, so d ln m/d ln V is 0.92. The net moment changes by −0.020 and +0.016 μB per formula unit."]}, "run_times": {"this_property": ["r²SCAN relaxation in a fixed cell, 5 runs (9 atoms, 832 k-points, spin-polarised): from 8 s (1 step) to 32 s (4 steps) on 16 vCPUs, summing to 1.8 min."]}}